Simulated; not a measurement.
{"formula": "Mg2PdIn8", "space_group": "P4/mmm", "property": "optical response and colour of a metal", "method": {"name": "r²SCAN", "program": "dft", "known_error": "In our tests on 21 metals, its reflectance near 633 nm missed the measured one by 4 percentage points in the median, but by 19 to 28 in copper, TiN and AuAl₂, and in an earlier test by 38 in VN."}, "notes": ["The spectrum is that of independent particles, without local fields or spin–orbit coupling. The free electrons' damping isn't calculated, but taken as 0.1 eV. The transitions between bands are smeared by 0.1 eV, and their lifetimes, which would smooth peaks and dips, are left out.", "A reflectance is a flat surface's at normal incidence, and the colour is that of its mirror reflection in daylight. They and ε are means over polarisations. The film is free-standing and has that mean ε, and the sunlight is AM1.5G. The sphere is far smaller than the wavelength, and a value for a range is a mean over photon energy.", "The lowest plasmon is taken as the first energy at which ε₁ rises through zero with an ε₂ under 2, or under 5 if that zero is sharp. The strongest peak of energy loss can lie far higher. Over 8 eV ε₁ often grazes zero, so the plasmon can be many eV wide, and another zero could have counted. Its energy hasn't been tested against measurement."], "structure": {"cell": {"a": 4.589, "c": 12.274}, "sites": [["Mg", "2g", 0, 0, 0.315], ["Pd", "1a", 0, 0, 0], ["In", "2e", 0, 0.5, 0.5], ["In", "2h", 0.5, 0.5, 0.308], ["In", "4i", 0, 0.5, 0.1293]], "relaxed_in": "r²SCAN", "starting_structure": "a calculated one from the Alexandria database"}, "values": {"unscreened_plasma_energy_of_free_electrons_eV": 6.99, "least_unscreened_plasma_energy_over_polarisations_eV": 6.03, "polarisation_of_plasmon_and_onset": "across c", "lowest_plasmon_eV": 11.55, "interband_onset_eV": null, "reflectance_percent": {"450 nm": 86, "550 nm": 86, "633 nm": 86, "650 nm": 86}, "permittivity_at_633_nm": {"ε1": -36, "ε2": 20}, "interband_ε2": {"0.5 eV": 192, "0.75 eV": 106, "1 eV": 55, "1.25 eV": 48, "1.5 eV": 41, "2 eV": 19, "3 eV": 5.5, "5 eV": 2.1}, "plasmonic_quality_−ε1/ε2_at_633_nm": 1.8, "colour_CIELAB": {"L*": 94, "a*": 0, "b*": 0, "C*": 0}, "sunlight_absorbed_by_an_opaque_piece_percent": 14, "daylight_through_a_10_nm_film_percent": 15, "width_of_hyperbolic_range_eV": 0.0, "absorption_of_a_small_sphere_in_water_um2_per_um3": {"400 to 700 nm": 5.5, "700 to 1350 nm": 1.5}, "mean_interband_ε2_from_800_to_2500_nm": 79}, "ground_state": {"method": "r²SCAN", "program": "dft", "energy_above_hull_meV_per_atom": 41, "magnetic_order": "none"}, "notes_on_the_results": {"notes": ["The free electrons' plasma energy is 6.99 eV (7.4 across c and 6.0 along c). The plasmon is given for light polarised across c, where the crystal conducts best. With the transitions between bands, the lowest plasmon lies at 11.55 eV, where that polarisation's ε₁ rises through zero and ε₂, with the free electrons' part, is 0.28.", "For light polarised across c, the ε₂ of the transitions between bands is already over 1 at 0.3 eV, the lowest energy that is looked at, so no onset is given. A clear window, in which it stays under 1 just above the plasmon, is looked for only where the plasmon lies under 5 eV.", "The absorption of a small sphere of it in water has no strong, clear peak between 0.5 and 5 eV, but rises to 158 μm² per μm³ by 5 eV. The sphere's plasmon needs ε₁ near −3.5 and a small ε₂."]}, "run_times": {"this_property": ["r²SCAN single point with independent-particle optics (11 atoms, 256 k-points, 128-point k-mesh for the optics, 152 bands, k·p interpolation between the k-points): 2.0 min on 4 vCPUs (AMD EPYC)."]}}